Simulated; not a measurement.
{"subject": "Diffusion of one Pt adatom on Ni(111) under 3% of biaxial tension", "series": ["Adatoms on Ni(111) under 3% of biaxial tension, in which the adatom changes", "Pt adatoms on Ni(111), under strain, in which the biaxial strain changes"], "substrate": "The cell has Ni₆₄ and one adatom, in 10.35 × 10.35 Å at 60°, and is 22.0 Å high. It was cut from the fcc crystal (a = 3.554 Å in RPBE), with close-packed rows along x, and its lowest 32 atoms are held. In RPBE the slab's moments of over 0.3 μB are all parallel. The clean slab was relaxed in each semilocal method, also from one random shake, which found nothing lower by over 0.02 eV. No other reconstruction was tried, whatever the real face does.", "method": {"RPBE": "Plane-wave PAW in the DFT code, with a cutoff of 420 eV (the middle of a smooth one), 3 × 3 k-points centred on Γ, Gaussian smearing of 0.15 eV extrapolated to zero, and a dipole correction. Spin is collinear, with a free moment. Each site and saddle is converged to 0.03 eV/Å on DFT's own forces, and each saddle's DFT curvature along its path is negative or nearly zero, unless a doubt says otherwise. Forces had an SCF tolerance of 1e-6 eV an atom, which is looser than the default. Each energy had the default, and the program's search for lower electronic states. In a magnetic slab that search keeps the order of the slab's moments.", "r²SCAN+rVV10": "Converged in the same way at its own lattice constant (-2.5%), with a cutoff of 570 eV. Its points began at RPBE's, and it had no search of its own for other sites or paths.", "search": "The learned potential PET-OMat-S v1.0.0, corrected to this case's 30 RPBE points, proposed the structures. From 6 unlike places it found 2 sites and traced 1 path between sites, and 4 exchanges with one surface atom, of which DFT followed the lowest if it came within about 0.6 eV of the hops. Every energy here is DFT's, but which sites a saddle joins, and the stability of each point in other directions, rest on that corrected potential. An exchange that DFT didn't follow can still end far below the adatom's lowest site.", "left_out": "The energies have no zero-point or thermal part, and no spin–orbit coupling. The cell is neutral, and the surface has no defects but those named."}, "known_errors": ["No measurement on a strained, capped, alloyed or partly covered metal was compared. Against 87 measured barriers on flat faces, mostly of metals, r²SCAN+rVV10's median error is 26% (0.08 eV), more often too high than too low, which misses our mark of 20%. Between cases that share an adatom or a substrate and differ by over 0.1 eV, it has the right order in 169 of 186 pairs, with a mean error of 47% of the mean difference. The measurements have errors too, and those of different laboratories sometimes differ severalfold. On the 67 that all three have, the median errors are 25% in r²SCAN+rVV10, 26% in PBEsol and 19% in RPBE.", "Against 26 measured adsorption energies of metal atoms, nearly all on metals, r²SCAN+rVV10's median error is 26% (0.53 eV; always guessing the measured median gives 15%), and it binds too strongly in 21. That misses our mark of 10%.", "A harder search from other starts, begun on another potential, was made for 24 random cases of this sort. It changed none of 31 barriers by over 0.03 eV, and 2 more had a value in only one of the searches. Rearranged structures are only met by chance, and it met one over 0.1 eV below the usual search's lowest in 1 of those cases. In one its lowest site was 1.6 eV (20%) higher.", "In 15 random cases on flat metals, two more layers with a finer k-mesh and more vacuum changed barriers by a mean of 0.01 eV (2% of their mean size) and at most 0.03 eV, and adsorption energies by a mean of 0.04 eV (1% or less of their mean size) and at most 0.14 eV. In 1 case the larger cell gave no barrier. In one more the two cells' lowest sites were unlike structures, 2.8 eV apart.", "In 11 random cases on flat metals, a wider cell changed barriers by a mean of 0.01 eV (3% of their mean size) and at most 0.07 eV, and adsorption energies by a mean of 0.04 eV (1% of their mean size) and at most 0.11 eV. In one more the two cells' lowest sites were unlike structures, 1.1 eV apart."], "meanings": "An adsorption energy is from the clean slab and the free atom, and is negative where the atom binds. A barrier for hopping is the highest saddle on the lowest route that was found from the adatom's lowest site to a copy of it, less that site's energy. A structure counts as rearranged, and not as a site, if an atom of the slab has left its place, or if the adatom lies over 2 Å below where it would touch the slab from above (by covalent radii).", "energies_eV": {"barrier for hopping, in the easiest direction": {"RPBE": 0.074, "r²SCAN+rVV10": 0.125}, "adsorption energy": {"RPBE": -4.173, "r²SCAN+rVV10": -5.14}}, "rates_per_second": {"about": "At 25, 100, 250 and 400 °C, for crossing one copy of that saddle from the site that its barrier counts from, by transition-state theory with no tunnelling or recrossing. Every method takes RPBE's prefactors, which treat the adatom alone, on a held slab, as a quantum harmonic oscillator. The prefactors haven't been checked against measurements, and an error of 0.1 eV in a barrier changes a rate 49-fold at 25 °C and 5.6-fold at 400 °C.", "hopping, in the easiest direction": {"prefactor": "1.5e12, 1.5e12, 1.5e12, 1.5e12 (from vibrations of 2.0, 2.0 and 4.0 THz at the site, and 2.6 and 3.9 THz across the saddle)", "RPBE": "8.2e10, 1.5e11, 2.8e11, 4.1e11", "r²SCAN+rVV10": "1.1e10, 3.0e10, 9.1e10, 1.7e11"}}, "routes_in_RPBE": {"barrier for hopping, in the easiest direction": "Routes of this height span the whole plane. On the corrected potential one of them has 2 moves, of 1.5 and 1.5 Å, and advances by (-1.3, 2.2) Å."}, "sites_and_saddles_in_RPBE": {"lowest site": {"place": "an fcc hollow (above no atom of the second layer)", "nearest_neighbours_A": "2 Ni at 2.43, 1 Ni at 2.44", "height_over_the_clean_slab's_outermost_atom_A": 1.9, "most_displaced_atom_of_the_slab": "Ni, by 0.08 Å", "adatom's_Bader_charge_e": -0.43, "adatom's_Hirshfeld_moment_muB_along_the_top_layer's": 0.41, "change_in_the_work_function_eV": -0.09, "atoms_around_the_adatom_A": "Pt 0.00 0.00 0.00; Ni 1.35 -0.78 -1.86; Ni 0.00 1.57 -1.86; Ni -1.36 -0.78 -1.86; Ni 2.59 1.50 -1.88; Ni 0.00 -3.00 -1.88; Ni -2.60 1.50 -1.88; Ni 1.29 0.75 -3.88; Ni 0.00 -1.49 -3.88; Ni -1.29 0.75 -3.88"}, "saddle of the hop": {"energy_over_the_lowest_site_eV": 0.074, "place": "a bridge", "nearest_neighbours_A": "2 Ni at 2.39, 1 Ni at 2.71, 1 Ni at 2.79", "height_over_the_clean_slab's_outermost_atom_A": 1.85, "most_displaced_atom_of_the_slab": "Ni, by 0.19 Å", "adatom's_Bader_charge_e": -0.44, "adatom's_Hirshfeld_moment_muB_along_the_top_layer's": 0.43, "change_in_the_work_function_eV": -0.09, "adatom's_rough_share_of_the_motion_along_the_path": 0.94, "atoms_around_the_adatom_A": "Pt 0.00 0.00 0.00; Ni 0.79 1.25 -1.88; Ni -0.69 -1.31 -1.88; Ni -1.80 1.04 -1.73; Ni 1.88 -1.09 -1.75; Ni -0.60 0.35 -3.83; Ni -0.61 3.38 -1.85; Ni -3.23 -1.17 -1.85; Ni 3.32 1.11 -1.84; Ni 0.69 -3.43 -1.84"}, "other site 1": {"energy_over_the_lowest_site_eV": 0.024, "place": "an hcp hollow (above an atom of the second layer)", "nearest_neighbours_A": "3 Ni at 2.43", "height_over_the_clean_slab's_outermost_atom_A": 1.89, "most_displaced_atom_of_the_slab": "Ni, by 0.08 Å", "adatom's_Bader_charge_e": -0.43, "adatom's_Hirshfeld_moment_muB_along_the_top_layer's": 0.46, "change_in_the_work_function_eV": -0.09, "atoms_around_the_adatom_A": "Pt 0.00 0.00 0.00; Ni 1.36 0.78 -1.86; Ni 0.00 -1.57 -1.86; Ni -1.36 0.78 -1.86; Ni 0.00 3.00 -1.88; Ni 2.60 -1.50 -1.88; Ni -2.60 -1.50 -1.88; Ni 0.00 0.00 -3.87"}}, "clean_surface": {"work_function_eV": {"RPBE": 4.76, "r²SCAN+rVV10": 4.82}, "top_layer's_d_band_centre_from_the_Fermi_level_eV": {"RPBE": {"Ni": -1.34}}, "largest_Hirshfeld_moment_of_an_atom_muB": {"RPBE": 0.72, "r²SCAN+rVV10": 0.87}}, "free_atom": {"moment_muB": {"RPBE": 2.0, "r²SCAN+rVV10": 2.0}}, "run_times": ["r²SCAN+rVV10 relaxation of a bulk metal in the DFT code (1 atoms): 9 s on 8 vCPUs (AMD EPYC).", "r²SCAN+rVV10 relaxation of a clean slab (64 atoms): 674 s on 16 vCPUs (AMD EPYC).", "RPBE relaxation of a bulk metal in the DFT code (1 atoms): 8 s on 8 vCPUs (AMD EPYC).", "RPBE relaxation of a clean slab, 2 runs (64 atoms): 36 to 296 s each on 16 vCPUs (AMD EPYC, AMD EPYC 9755).", "search for sites and paths on the learned potential PET-OMat-S v1.0.0 (65 atoms): 113 s on 8 vCPUs (AMD EPYC).", "RPBE single points that steer the search in the DFT code, 4 runs (65 atoms): 15 to 22 s each on one H100.", "search for sites and paths on the learned potential PET-OMat-S v1.0.0, corrected to the DFT points so far, 4 runs (65 atoms): 86 to 224 s each on 8 vCPUs (AMD EPYC).", "RPBE points that settle a minimum, and its search for lower states, in the DFT code, 2 runs (65 atoms): 38 to 49 s each on one H100.", "RPBE points that settle a saddle, and its search for lower states, in the DFT code, 2 runs (65 atoms): 50 to 51 s each on one H100.", "RPBE single point of a clean slab, with the search for lower states, in the DFT code (64 atoms): 184 s on 16 vCPUs (AMD EPYC).", "RPBE states of a free atom in the DFT code (1 atoms): 24 s on 8 vCPUs (AMD EPYC).", "RPBE single points for the adatom's vibrations in the DFT code, 2 runs (65 atoms): 27 to 33 s each on one H100.", "r²SCAN+rVV10 single point of a clean slab, with the search for lower states, in the DFT code (64 atoms): 44 s on one H100.", "r²SCAN+rVV10 states of a free atom in the DFT code (1 atoms): 323 s on 8 vCPUs (AMD EPYC).", "r²SCAN+rVV10 points that settle a minimum, and its search for lower states, in the DFT code, 2 runs (65 atoms): 45 to 61 s each on one H100.", "r²SCAN+rVV10 points that settle a saddle, and its search for lower states, in the DFT code (65 atoms): 71 s on one H100."]}